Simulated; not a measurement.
{"formula": "K2PtPu3O12", "space_group": "P1", "property": "effective masses", "method": {"name": "r²SCAN without spin–orbit coupling or phonons, as the bare bands' conductivity masses, averaged over each edge's carriers at 300 K", "program": "The DFT code and BoltzTraP2 26.3.1", "known_error": "We have no test on magnets or on bands as narrow as its electrons', whose masses depend strongly on the functional, and whose real carriers often hop as small polarons."}, "notes": ["A carrier's mass is the harmonic mean over directions.", "The distance to the next band is the least at one k-point, among the states within 0.1 eV of the edge.", "A density-of-states mass is that of one band with both spins which would hold as many carriers.", "The moments are held in their order, which a real crystal may have lost at 300 K. Another order, even of nearly the same energy, can halve or double a heavy mass.", "In reality an actinide's 5f bands are much changed by spin–orbit coupling and by correlation, which are left out, so the figures for any edge that is made of them are only a rough guide.", "Coordinates of k are in the reciprocal axes of the conventional cell.", "The remaining notes are on the crystal's structure and ground state.", "A partly filled 5f shell has several states in r²SCAN, and a calculation can end in one that is up to 0.1 eV per atom above the lowest, with another gap and another ranking of the magnetic orders. An order of the 5f electrons can distort a crystal far more here than it really does: in our tests it strained a cubic one by 3.5%.", "r²SCAN puts the filled 5f levels of plutonium too high and the empty ones too low, so the real gap may be much wider than r²SCAN's, as it was by 1.5 to 2 eV in our tests of three dioxides.", "r²SCAN can choose the wrong magnetic order, or give one to a crystal that really has none."], "caution": "Some of these results are doubtful; see the notes after them.", "structure": {"cell": {"a": 7.526, "b": 7.536, "c": 7.541, "alpha": 63.46, "beta": 63.76, "gamma": 62.96}, "sites": [["K", "1a", 0, 0, 0], ["K", "1a", 0.2584, 0.2476, 0.3042], ["Pt", "1a", 0.7076, 0.6954, 0.4561], ["Pu", "1a", 0.2076, 0.6954, 0.4612], ["Pu", "1a", 0.7055, 0.196, 0.4599], ["Pu", "1a", 0.7064, 0.6907, 0.9567], ["O", "1a", 0.0121, 0.6388, 0.3874], ["O", "1a", 0.0515, 0.6355, 0.7442], ["O", "1a", 0.359, 0.7588, 0.1738], ["O", "1a", 0.4026, 0.7622, 0.5202], ["O", "1a", 0.4149, 0.3504, 0.5174], ["O", "1a", 0.646, 0.0012, 0.3913], ["O", "1a", 0.6519, 0.9783, 0.798], ["O", "1a", 0.6555, 0.6296, 0.7559], ["O", "1a", 0.7617, 0.7562, 0.1554], ["O", "1a", 0.7657, 0.3999, 0.1159], ["O", "1a", 0.7771, 0.3923, 0.5107], ["O", "1a", 0.9985, 0.0414, 0.3874]], "relaxed_in": "r²SCAN", "starting_structure": "a calculated one from the Alexandria database"}, "values": {"electron_mass_mₑ": 5.6, "electron_masses_by_direction_mₑ": {"at 15° from the normal to the ac plane": 3.6, "at 11° from [10−1]": 5.6, "at 11° from [111]": 12}, "electron_density_of_states_mass_mₑ": 2.9, "effective_density_of_conduction_states_at_300_K_per_cm3": 1.3e+20, "conduction_bottom_at": "Γ", "distance_to_the_next_conduction_band_of_its_spin_eV": 0.16, "distance_to_the_conduction_bottom_of_the_other_spin_eV": 0.2, "hole_mass_mₑ": 2.3, "hole_masses_by_direction_mₑ": {"at 10° from [101]": 1.1, "at 10° from [10−1]": 2.8, "normal to the ac plane": 23}, "hole_density_of_states_mass_mₑ": 5.6, "effective_density_of_valence_states_at_300_K_per_cm3": 3.3e+20, "valence_top_at": "zone-boundary point k = (0, 0.5, 0)", "distance_to_the_next_valence_band_of_its_spin_eV": 0.07, "distance_to_the_valence_top_of_the_other_spin_eV": 0.01}, "ground_state": {"method": "r²SCAN", "program": "dft", "energy_above_hull_meV_per_atom": 100, "magnetic_order": "ferrimagnetic", "kind_of_order_is_decided_in_this_method": false}, "notes_on_the_results": {"notes": ["HSE06 puts the valence top at Γ, so the holes' masses may differ from these.", "The gap of these bands, 0.84 eV, is well under HSE06's, 2.12, so their edges may be other states than the real ones, or have other shapes.", "The remaining notes are on the crystal's structure and ground state.", "The crystal's relaxation began in space group R-3m with 18 atoms in the primitive cell, and didn't keep that symmetry.", "The ground state's moments on plutonium are the spins alone, without the orbital moments that spin–orbit coupling brings. The real moments on plutonium, and their order, may be quite different, or they may vanish.", "The magnetic order is undecided, since the order that was lowest in rougher runs has no final run on this structure.", "The pattern of the opposed spins is in doubt, since the order that was lowest in rougher runs seems to lack a change of structure by which the ground state gained.", "Against the structure on which the magnetic orders were first compared, the lowest one's relaxation strains the crystal by up to 2.4% and shifts atoms by up to 1.20 Å.", "Its orders lie further apart than couplings of spins could put them, mostly by their fillings of the 5f orbitals, so the order is in doubt."]}, "run_times": {"this_property": ["r²SCAN single point with band energies, 6 runs (18 atoms, 5×5×5 k-mesh, spin-polarised): from 3.7 min (bands at 1 k-point) to 7.2 min (bands at 320 k-points) on 16 vCPUs (Intel Xeon), summing to 29 min.", "BoltzTraP2, band interpolation and Boltzmann transport (18 atoms, 14 bands, 643 irreducible k-points): 13 s on 4 vCPUs (AMD EPYC).", "Together these used 7.9 vCPU-hours."]}}